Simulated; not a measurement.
{"series": "decomposition of an adsorbed fragment, as the crystal changes (reaction: SiHCl* → SiH* + Cl*; face: (001)-2×1; cover of the other sites: none; strain: that of growth on Si; bridging neighbouring atoms of two dimers in one row (Si and Si))", "what_changes": "the crystal", "about": "These values are gathered from the members' own records, and the series may have further members that aren't given here. A pair of members is compared in the methods that have both. The methods disagree on it if two put it in opposite orders, each by more than any stated margin, and it's otherwise too close to tell if one is within that margin. Signs are counted likewise. A percentage is null where the mean size is within the margin. Agreement between methods doesn't show that they're right.", "quantities": [{"quantity": "the reaction energy, in eV", "methods_and_checks": ["Plane-wave PAW DFT on slabs in the DFT code, with no zero-point terms. A learned potential proposed the structures, r²SCAN+rVV10 converged them, and any other method is a single point on those. This sort of step missed our check against measurements. Against a barrier that we estimated from the measured lifetime of SiH₃ on Si(001) and an assumed prefactor, with zero-point terms added and the lowest of our mechanisms, r²SCAN+rVV10 was 0.34 eV too low (36% of its size). On the same structures the error was 0.34 eV (37%) in HSE06-D3(BJ), 0.53 eV (56%) in rev-vdW-DF2, 0.40 eV (43%) in RPBE. RPBE has no dispersion term, so can put a state that dispersion binds, as it does a large adsorbed molecule, far too high. The methods' agreement is therefore also counted without it."], "members": [{"member": "Si", "note": "Its own record lists a doubt. The program warned of one of its states in RPBE.", "r²SCAN+rVV10": 0.0, "HSE06-D3(BJ)": 0.16, "rev-vdW-DF2": 0.18, "RPBE": 0.26}, {"member": "Si₀.₅Ge₀.₅", "note": "Its own record lists a doubt.", "r²SCAN+rVV10": 0.04, "HSE06-D3(BJ)": 0.2, "rev-vdW-DF2": 0.3, "RPBE": 0.35}], "agreement": {"margin": 0.03, "all methods but RPBE": {"on_each_member's_sign": {"agree": 1, "disagree": 0, "too_close_to_tell": 1}, "on_each_pair's_order": {"agree": 1, "disagree": 0}}, "all methods": {"on_each_member's_sign": {"agree": 1, "disagree": 0, "too_close_to_tell": 1}, "on_each_pair's_order": {"agree": 1, "disagree": 0}}, "HSE06-D3(BJ) against r²SCAN+rVV10": {"on_each_member's_sign": {"agree": 1, "disagree": 0, "too_close_to_tell": 1}, "on_each_pair's_order": {"agree": 1, "disagree": 0}, "mean_difference": 0.16, "mean_absolute_difference_as_percent_of_the_mean_size": null, "mean_absolute_difference_in_changes_between_members_as_percent_of_their_mean_size": 0.0}, "rev-vdW-DF2 against r²SCAN+rVV10": {"on_each_member's_sign": {"agree": 1, "disagree": 0, "too_close_to_tell": 1}, "on_each_pair's_order": {"agree": 1, "disagree": 0}, "mean_difference": 0.22, "mean_absolute_difference_as_percent_of_the_mean_size": null, "mean_absolute_difference_in_changes_between_members_as_percent_of_their_mean_size": 200.0}, "RPBE against r²SCAN+rVV10": {"on_each_member's_sign": {"agree": 1, "disagree": 0, "too_close_to_tell": 1}, "on_each_pair's_order": {"agree": 1, "disagree": 0}, "mean_difference": 0.285, "mean_absolute_difference_as_percent_of_the_mean_size": null, "mean_absolute_difference_in_changes_between_members_as_percent_of_their_mean_size": 125.0}}}]}